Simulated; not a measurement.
{"formula": "Ni4Pt", "space_group": "I4/m", "property": "Raman spectrum", "method": {"name": "harmonic modes at Γ, from force constants by displacements in r²SCAN", "program": "The DFT code, with our own scripts for the modes and their symmetries", "known_error": "In our tests on 8 metals, half of 23 measured Raman lines were met within 2.1%, but three were 13 to 15% off."}, "notes": ["The lines' areas aren't calculated.", "Scattering by magnons is left out.", "The k-points can move a metal's low modes far: in our tests a denser mesh raised one by half in one metal, and made a large imaginary one real in another.", "The values leave out spin–orbit coupling.", "The remaining notes are on the crystal's structure and ground state.", "r²SCAN can give a metal moments that are too large, or that the real one lacks, and can choose the wrong order."], "caution": "Some of these results are doubtful; see the notes after them.", "values": {"lines_allowed_by_symmetry": 5, "strongest_line_cm-1": null, "strongest_line_percent_of_area": null, "strongest_line_efficiency_1e-9_per_cm_per_sr": null, "total_efficiency_1e-9_per_cm_per_sr": null, "lines": [{"frequency_cm-1": 191, "symmetry": "Ag", "kinetic_energy_and_motion": "Ni 100%"}, {"frequency_cm-1": 214, "symmetry": "Bg", "kinetic_energy_and_motion": "Ni 100%"}, {"frequency_cm-1": 218, "symmetry": "Eg", "kinetic_energy_and_motion": "Ni 100%"}, {"frequency_cm-1": 242, "symmetry": "Bg", "kinetic_energy_and_motion": "Ni 100%"}, {"frequency_cm-1": 255, "symmetry": "Ag", "kinetic_energy_and_motion": "Ni 100%"}], "optical_modes_by_where_symmetry_allows_them": {"Raman": "2Ag + 2Bg + Eg", "infrared": "Au + 2Eu", "neither Raman nor infrared": "Bu"}}, "structure": {"cell": {"a": 5.677, "c": 3.602}, "sites": [["Ni", "8h", 0.1949, 0.404, 0], ["Pt", "2a", 0, 0, 0]], "relaxed_in": "r²SCAN", "starting_structure": "a calculated one from the Alexandria database"}, "ground_state": {"method": "r²SCAN", "program": "dft", "energy_above_hull_meV_per_atom": 5, "magnetic_order": "ferromagnetic"}, "notes_on_the_results": {"notes": ["In r²SCAN the crystal has no gap, so any laser would be in resonance.", "The forces are far from proportional to the displacements, so these frequencies are rough.", "A separate calculation of its harmonic spectrum, by frozen waves, found no imaginary mode at its own wavevectors."]}, "run_times": {"this_property": ["r²SCAN finite-difference Γ-point phonons with their ground state (5 atoms, 1,440 k-points, spin-polarised): 14 min on 16 vCPUs (AMD EPYC)."]}}